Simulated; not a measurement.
{"material": "amorphous SiO₂/largely crystalline HfO₂ with an oxide layer of Nd, at 3.6×10¹⁴ cations/cm²", "family": "thinner and thicker dipole layers between amorphous silica and largely crystalline hafnia", "design": {"dopant": "Nd", "codopant": null, "share": 50, "cations": 4}, "added_cations_1e14_per_cm2": {"Nd": 3.63}, "method": "Learned potentials made this structure. NEP89 quenched the two films, and PET-MAD relaxed them, and then, with every mass set to 25 u, melted the middle of the stack at 5000 K, held it at 3200 K for 4.5 ps, cooled it to 1400 K in 9 ps and then to 100 K, and relaxed it. r²SCAN in our DFT code at 500 eV (PAW, Γ point, dipole correction) then relaxed it for up to 12 steps, towards 0.12 eV/Å. Atoms tagged 0 stayed where the potentials put them, and those tagged 2 moved as one body. The undoped stacks' and crystalline oxides' values were calculated beforehand in our DFT code, with the same PAW files. A threshold shift is the vacuum step of a blank, which is the same stack with a layer of HfO₂, less this stack's. The learned potential is poor for open 4f shells, so it melted La in place of Nd, and only the DFT relaxation tells the two apart. There Nd is trivalent, with its 4f electrons held in the core, so their levels are left out of the gap. The blank's layer has as many cations as this one. What HSE06 adds to the blank is taken from a blank with eight. No cell was tested for whether bonds still join the silica to the hafnia.", "check_against_measurements": "At this dose the method failed its check. With La, Al and Y, mean shifts from the blank were 0.165 V off, where predicting no shift gives 0.166, though the three came out in the measured order. From the stack with no layer, which wasn't the check's zero, they were 0.05 V off. The measured values were interpolated or scaled from other doses, and the other elements and quantities are unchecked at this one. No measured shift was compared for Nd.", "limits": "There is no silicon channel, gate metal or fixed charge, and the layer was put at the interface by hand. The potentials have no explicit long-range electrostatics. PET-MAD's energies favour large dipoles more than r²SCAN's do, so it probably exaggerates differences between layers. The slab's free faces can set its gap. The melt's height is fixed by an assumed volume for each oxide, which the added thickness mostly repeats.", "note": "This is one small glass. Its step scatters from glass to glass by 0.6 to 1.2 V, depending on the layer, so only the mean of many is a prediction. A state's shares are as our DFT code divides it among the atoms, and another division would give other shares.", "caution": "Some of these results are doubtful; see the notes after them.", "zero_of_the_shifts": "The blank only adds HfO₂ to HfO₂, which should shift nothing, yet its vacuum step lies 0.21 ± 0.05 V from that of the stack with no layer, for an unknown cause. So the zero of these shifts is unsure by about that much, and those from the blank were mostly more negative than the measured ones.", "threshold_shift_of_all_cells_V": {"mean": -0.3, "standard_error": 0.073, "cells": 127, "mean_from_the_stack_with_no_layer": -0.086}, "r2SCAN": {"vacuum_step_hafnia_less_silica_eV": -0.855, "slab_gap_eV": 4.034, "highest_filled_state_shares": {"O": 0.95, "Si": 0.0, "Hf": 0.03, "Nd": 0.02}, "lowest_empty_state_shares": {"O": 0.53, "Si": 0.03, "Hf": 0.15, "Nd": 0.29}, "threshold_shift_V": -1.62, "largest_force_left_eV_per_angstrom": 0.092, "dopants": {"Nd": {"effective_coordination_number": 5.26, "oxygen_bond_angstrom": 2.366, "share_of_its_oxygens_on_Si": 0.53, "share_of_its_oxygens_on_Hf": 0.65}}, "Si_O_Si_bridges": 44, "oxygens_on_one_Si": 8, "O_O_bonds": 0}, "structure_from_the_learned_potentials": {"cell_angstrom": [10.5, 10.5, 28.0], "elements": "O O O O O O Si Si Si O O O Si O Si Si Si Si O O O O O Si O O O Si O O Si O O O Si O O O Si O O Si O O O O O Si Si O Si O O O O O Si O O Si O Si O Si Si Si O O Si O O O O Hf Hf O Hf Hf O O Hf O O O Hf O O O O O O O Hf O Hf O O O O O Hf Hf O O O Hf Hf Hf O Hf O Hf O O O Hf O Hf O O O O O Hf O O O O O Hf O O Hf O Hf O O O Hf O O Hf Hf O Nd O O O O Nd O O Nd Nd", "tags": "1100110000001101000110000111010110110110110000010000101110000101010101111222211212222121212221212122212221121111211212122121111222121111111122121111111111", "positions_angstrom": [[10.368, 5.735, 12.661], [3.733, 4.801, 10.563], [2.245, 6.961, 5.975], [9.739, 0.756, 5.188], [0.559, 1.295, 11.065], [7.348, 10.152, 9.865], [4.377, 3.445, 6.756], [8.325, 4.834, 6.537], [2.793, 5.748, 6.903], [3.972, 4.904, 6.124], [1.731, 2.239, 8.826], [9.006, 8.667, 5.516], [5.277, 10.116, 12.091], [5.1, 5.863, 12.413], [6.05, 4.673, 8.764], [7.892, 0.267, 11.263], [5.438, 9.182, 6.592], [8.047, 7.608, 6.313], [8.058, 1.578, 6.959], [2.771, 2.477, 11.198], [3.6, 7.34, 10.787], [2.16, 9.079, 7.726], [0.265, 2.458, 6.765], [9.608, 6.411, 8.548], [4.755, 3.789, 8.316], [7.044, 3.816, 9.67], [3.291, 7.312, 13.637], [0.325, 10.196, 11.256], [3.973, 8.956, 5.917], [8.432, 4.306, 11.809], [6.451, 1.424, 6.837], [7.962, 1.881, 11.178], [2.33, 10.329, 15.058], [10.213, 9.863, 7.395], [9.874, 4.951, 11.306], [0.434, 3.853, 10.723], [1.187, 9.284, 5.318], [5.6, 6.085, 9.392], [4.463, 4.391, 11.996], [9.506, 5.06, 7.649], [9.53, 6.01, 10.117], [9.818, 5.511, 14.211], [5.422, 9.258, 8.236], [1.712, 4.614, 7.375], [3.032, 2.526, 6.642], [6.487, 8.022, 6.186], [5.645, 2.652, 6.125], [3.988, 6.194, 9.695], [9.346, 2.083, 6.099], [3.34, 6.514, 8.216], [2.411, 8.58, 6.19], [6.914, 4.845, 7.383], [6.816, 10.493, 12.435], [8.411, 7.38, 7.922], [0.65, 9.441, 9.875], [1.128, 9.702, 12.57], [1.417, 2.54, 10.398], [0.404, 7.352, 8.319], [8.251, 6.157, 5.6], [1.647, 2.975, 7.397], [6.047, 0.08, 6.033], [4.213, 7.224, 12.314], [5.942, 1.275, 8.37], [7.302, 3.34, 11.156], [10.173, 9.781, 5.774], [5.868, 10.418, 9.248], [8.738, 3.546, 5.615], [4.894, 10.486, 10.555], [0.667, 8.96, 8.339], [5.888, 3.462, 11.984], [5.241, 8.502, 12.41], [4.371, 0.276, 13.219], [7.396, 9.774, 16.648], [2.106, 4.409, 21.279], [9.104, 4.403, 21.286], [0.355, 0.267, 20.988], [0.36, 6.992, 22.381], [5.547, 5.599, 17.16], [4.54, 6.808, 18.338], [7.358, 5.518, 21.001], [7.412, 0.103, 18.426], [7.358, 0.269, 20.995], [5.609, 5.849, 22.812], [0.339, 2.989, 20.797], [3.856, 1.739, 22.38], [8.985, 7.478, 17.358], [2.105, 0.599, 22.798], [1.652, 2.893, 14.97], [5.603, 3.037, 22.765], [9.095, 9.555, 19.154], [2.115, 8.292, 22.744], [3.874, 8.241, 20.792], [0.351, 1.741, 22.38], [0.615, 6.523, 18.388], [3.865, 6.994, 22.38], [9.611, 3.88, 14.305], [9.11, 8.29, 22.758], [0.551, 1.342, 17.308], [2.111, 5.852, 22.804], [2.098, 3.039, 22.747], [5.61, 9.654, 21.276], [0.121, 8.425, 18.492], [9.106, 0.594, 22.805], [3.859, 0.269, 20.986], [5.615, 8.291, 22.755], [7.495, 3.216, 18.36], [0.357, 9.529, 14.524], [5.609, 4.403, 21.288], [8.244, 2.665, 16.317], [3.892, 3.073, 18.628], [6.2, 1.719, 18.216], [10.219, 2.439, 15.633], [5.601, 0.594, 22.803], [9.133, 8.654, 14.433], [2.031, 9.381, 18.982], [7.354, 1.74, 22.388], [7.53, 5.019, 17.176], [9.106, 9.653, 21.278], [5.991, 7.356, 15.962], [9.113, 5.847, 22.809], [3.864, 2.99, 20.799], [9.258, 10.04, 11.605], [3.862, 5.516, 20.996], [2.135, 0.066, 17.057], [0.264, 3.867, 17.061], [5.694, 4.226, 18.991], [0.325, 5.972, 15.396], [9.097, 3.037, 22.763], [7.352, 2.987, 20.802], [2.108, 9.658, 21.272], [5.717, 9.601, 19.148], [0.356, 5.515, 20.995], [4.075, 8.571, 18.747], [3.361, 1.416, 17.782], [0.204, 2.74, 18.748], [9.26, 4.309, 19.075], [3.572, 3.858, 13.211], [0.585, 9.143, 16.633], [9.757, 5.579, 17.395], [10.271, 0.848, 14.438], [0.354, 8.24, 20.795], [7.362, 6.994, 22.387], [7.895, 8.014, 15.824], [7.364, 8.238, 20.797], [7.163, 3.946, 14.634], [8.331, 6.062, 14.618], [5.301, 4.804, 15.329], [2.039, 3.643, 19.196], [3.694, 9.207, 16.942], [2.388, 1.589, 13.246], [3.761, 4.44, 17.213], [8.826, 1.714, 18.811], [4.437, 8.972, 14.894], [2.728, 4.867, 15.173]]}, "structure_after_r2SCAN": {"cell_angstrom": [10.5, 10.5, 28.0], "elements": "O O O O O O Si Si Si O O O Si O Si Si Si Si O O O O O Si O O O Si O O Si O O O Si O O O Si O O Si O O O O O Si Si O Si O O O O O Si O O Si O Si O Si Si Si O O Si O O O O Hf Hf O Hf Hf O O Hf O O O Hf O O O O O O O Hf O Hf O O O O O Hf Hf O O O Hf Hf Hf O Hf O Hf O O O Hf O Hf O O O O O Hf O O O O O Hf O O Hf O Hf O O O Hf O O Hf Hf O Nd O O O O Nd O O Nd Nd", "tags": "1100110000001101000110000111010110110110110000010000101110000101010101111222211212222121212221212122212221121111211212122121111222121111111122121111111111", "positions_angstrom": [[10.418, 5.901, 12.562], [3.805, 4.8, 10.568], [2.245, 6.961, 5.975], [9.739, 0.756, 5.188], [0.467, 1.369, 10.994], [7.362, 10.16, 9.844], [4.377, 3.445, 6.756], [8.325, 4.834, 6.537], [2.793, 5.748, 6.903], [3.972, 4.904, 6.124], [1.731, 2.239, 8.826], [9.006, 8.667, 5.516], [5.273, 10.176, 12.098], [5.163, 5.929, 12.384], [6.05, 4.673, 8.764], [7.905, 0.273, 11.245], [5.438, 9.182, 6.592], [8.047, 7.608, 6.313], [8.058, 1.578, 6.959], [2.758, 2.458, 11.192], [3.602, 7.337, 10.789], [2.16, 9.079, 7.726], [0.265, 2.458, 6.765], [9.608, 6.411, 8.548], [4.755, 3.789, 8.316], [7.037, 3.839, 9.698], [3.278, 7.273, 13.64], [0.334, 10.27, 11.223], [3.973, 8.956, 5.917], [8.494, 4.326, 11.816], [6.451, 1.424, 6.837], [7.962, 1.889, 11.17], [2.331, 10.484, 14.976], [10.213, 9.863, 7.395], [9.91, 5.006, 11.29], [0.486, 3.932, 10.703], [1.187, 9.284, 5.318], [5.612, 6.106, 9.357], [4.547, 4.441, 12.009], [9.506, 5.06, 7.649], [9.497, 6.032, 10.102], [9.958, 5.76, 14.143], [5.422, 9.258, 8.236], [1.712, 4.614, 7.375], [3.032, 2.526, 6.642], [6.487, 8.022, 6.186], [5.645, 2.652, 6.125], [4.008, 6.201, 9.692], [9.346, 2.083, 6.099], [3.34, 6.514, 8.216], [2.411, 8.58, 6.19], [6.914, 4.845, 7.383], [6.831, 10.471, 12.411], [8.411, 7.38, 7.922], [0.668, 9.471, 9.864], [1.18, 9.853, 12.538], [1.411, 2.568, 10.393], [0.404, 7.352, 8.319], [8.251, 6.157, 5.6], [1.647, 2.975, 7.397], [6.047, 0.08, 6.033], [4.213, 7.246, 12.317], [5.942, 1.275, 8.37], [7.35, 3.365, 11.18], [10.173, 9.781, 5.774], [5.876, 10.419, 9.246], [8.738, 3.546, 5.615], [4.905, 10.509, 10.553], [0.667, 8.96, 8.339], [5.965, 3.524, 12.046], [5.16, 8.573, 12.456], [4.39, 0.378, 13.225], [7.499, 10.143, 16.628], [2.155, 4.761, 21.187], [9.152, 4.754, 21.193], [0.403, 0.619, 20.895], [0.408, 7.344, 22.288], [5.514, 5.92, 17.055], [4.362, 7.186, 18.044], [7.406, 5.87, 20.908], [7.452, 0.47, 18.392], [7.406, 0.62, 20.902], [5.657, 6.2, 22.719], [0.387, 3.341, 20.704], [3.904, 2.091, 22.288], [8.992, 7.788, 17.314], [2.153, 0.951, 22.705], [1.694, 3.075, 14.94], [5.652, 3.389, 22.672], [9.136, 9.906, 19.073], [2.163, 8.644, 22.651], [3.922, 8.593, 20.7], [0.399, 2.092, 22.287], [0.639, 6.836, 18.275], [3.913, 7.346, 22.287], [9.688, 4.147, 14.264], [9.159, 8.641, 22.665], [0.548, 1.638, 17.252], [2.159, 6.204, 22.711], [2.146, 3.391, 22.654], [5.658, 10.006, 21.183], [0.132, 8.733, 18.415], [9.155, 0.946, 22.713], [3.907, 0.62, 20.893], [5.663, 8.642, 22.663], [7.515, 3.566, 18.277], [0.345, 9.763, 14.469], [5.658, 4.755, 21.196], [8.26, 2.979, 16.245], [3.929, 3.402, 18.558], [6.201, 2.087, 18.193], [10.262, 2.686, 15.566], [5.649, 0.946, 22.711], [9.092, 8.974, 14.37], [2.073, 9.714, 18.856], [7.402, 2.092, 22.295], [7.51, 5.341, 17.032], [9.154, 10.005, 21.186], [5.999, 7.726, 15.843], [9.161, 6.199, 22.717], [3.912, 3.342, 20.706], [9.275, 10.05, 11.585], [3.91, 5.868, 20.903], [2.164, 0.377, 16.978], [0.282, 4.175, 16.952], [5.717, 4.627, 18.905], [0.547, 6.244, 15.235], [9.145, 3.389, 22.671], [7.4, 3.339, 20.71], [2.156, 10.01, 21.18], [5.772, 9.921, 19.07], [0.404, 5.867, 20.902], [4.099, 8.942, 18.638], [3.287, 1.788, 17.735], [0.259, 3.09, 18.653], [9.293, 4.678, 18.962], [3.626, 3.907, 13.194], [0.599, 9.442, 16.564], [9.79, 5.9, 17.281], [10.354, 1.108, 14.337], [0.402, 8.592, 20.702], [7.41, 7.346, 22.294], [7.893, 8.392, 15.802], [7.412, 8.59, 20.705], [7.278, 4.356, 14.668], [8.514, 6.354, 14.643], [5.298, 5.176, 15.225], [2.082, 4.015, 19.112], [3.884, 9.753, 16.876], [2.426, 1.724, 13.278], [3.791, 4.702, 17.099], [8.852, 2.087, 18.746], [4.284, 9.074, 14.819], [2.798, 5.047, 15.064]]}, "notes_on_the_results": {"known_limit": "Where our DFT code holds a lanthanide's 4f shell in the core, it uses pslibrary's PAW files with an added f projector. That projector was set by agreement with VASP, so a repeat in VASP isn't wholly independent. "}, "run_times": ["melt and quench of 2 cells with the learned potential PET-MAD, 64 runs (154 atoms): 2,499 to 5,071 s each on 4 vCPUs (AMD EPYC, Intel Xeon).", "r²SCAN relaxation in our DFT code, 127 runs (154 atoms): 107 to 627 s each on 16 vCPUs (AMD EPYC, Intel Xeon).", "HSE06 single point in our DFT code, 4 runs (154 atoms): 523 to 857 s each on 16 vCPUs (AMD EPYC, Intel Xeon)."]}